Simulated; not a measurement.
{"formula": "WMn2", "space_group": "P6_3/mmc", "property": "relaxed structure and formation energy", "method": {"name": "r²SCAN", "program": "dft", "known_error": "On magnetic metals in our tests, it missed measured formation enthalpies by 0.08 eV per atom and volumes by 2% on average. Its competing phases and elements may have used any of our builds. Put on one zero, their energies agreed within 0.13 meV per atom in nine of ten, but about one magnetic run in fifty ended in another state."}, "notes": ["A learned potential took the relaxation's first steps, and DFT finished it. No distortion of lower symmetry was looked for, except any that an order of spins or orbitals brings, so the crystal may be unstable against one.", "The values with spin–orbit coupling rest on a further run, with no atom moved and the spins started along c. All the others leave it out.", "The hull is built from a list of measured and predicted phases of these elements, in the same method. Most of those were relaxed by a learned potential and then loosely by DFT, which in a few left the potential's cell as it was.", "In our tests the cohesive energies of 22 transition metals missed by 0.4 eV per atom on average, and a compound carries its elements' errors in proportion.", "The states at the Fermi level are averaged over about 0.1 eV.", "A label such as Mn1 counts that element's sites, in the structure's order.", "The formation energy is relative to bcc W and antiferromagnetic δ-Mn (lower in r²SCAN than its usual form).", "Our list of phases has no other structure of this formula, so none was compared.", "A non-collinear magnetic order, of which none was calculated, may be lower.", "r²SCAN can give a metal moments that are too large, or that the real one lacks, and can choose the wrong order."], "caution": "Some of these results are doubtful; see the notes after them.", "values": {"formation_energy_eV_per_atom": 0.104, "energy_above_hull_meV_per_atom": 104, "cohesive_energy_eV_per_atom": 4.7, "band_gap_eV": 0.0, "states_at_fermi_level_per_eV_per_atom": 0.68, "unenhanced_sommerfeld_coefficient_mJ_per_K2_per_mol_of_atoms": 1.6, "density_g_per_cm3": 12.35, "volume_Å3_per_atom": 13.16, "magnetic_order": "antiferromagnetic", "kind_of_order_is_decided_in_this_method": true, "net_moment_μB_per_formula_unit": 0.0, "formation_energy_with_spin_orbit_eV_per_atom": 0.11, "band_gap_with_spin_orbit_eV": 0.0, "states_at_fermi_level_with_spin_orbit_per_eV_per_atom": 0.73, "dimensions_of_bonding": 3, "is_polar": false, "nearest_neighbours_Å": {"Mn–Mn": 2.32, "W–W": 2.79}, "neighbours": {"W": "4 W (1 at 2.79 and 3 at 3.00 Å) and 12 Mn (6 at 2.79, 3 at 2.84 and 3 at 2.85 Å)", "Mn1": "6 Mn at 2.43 Å and 6 W at 2.85 Å [icosahedron]", "Mn2": "6 Mn (2 at 2.32, 2 at 2.43 and 2 at 2.52 Å) and 6 W (4 at 2.79 and 2 at 2.84 Å) [icosahedron]"}, "lowest_mixture_of_other_formulas": [{"formula": "Mn", "share_of_atoms": 0.667}, {"formula": "W", "share_of_atoms": 0.333}], "energy_above_that_mixture_meV_per_atom": 104}, "structure": {"cell": {"a": 4.839, "c": 7.79}, "sites": [["W", "4f", "1/3", "2/3", 0.0711], ["Mn", "2a", 0, 0, 0], ["Mn", "6h", 0.8267, 0.6534, 0.25]], "relaxed_in": "r²SCAN", "before_relaxation": {"source": "a calculated one from the Open Quantum Materials Database", "space_group": "P6_3/mmc", "cell": {"a": 4.693, "c": 7.725}, "sites": [["W", "4f", "1/3", "2/3", 0.0652], ["Mn", "2a", 0, 0, 0], ["Mn", "6h", 0.8277, 0.6554, 0.25]]}}, "notes_on_the_results": {"notes": ["The relaxed crystal is itself among the listed phases, one built by analogy with a form of WFe₂.", "In its magnetic order, a distortion shifts atoms by up to 0.04 Å, which is averaged out in the structure that is given."]}, "run_times": {"relaxation_and_ground_state": ["The learned potential PET-OMat, first guess at the structure, which DFT may not use (12 atoms): 12 s on 4 vCPUs (AMD EPYC).", "r²SCAN single point (12 atoms, 75 k-points, spin-polarised): 2.2 min on 4 vCPUs (AMD EPYC).", "r²SCAN single point (12 atoms, 320 k-points, spin-polarised, light settings): 2.2 min on 16 vCPUs (AMD EPYC).", "r²SCAN relaxation, 7 runs (spin-polarised): from 15 s (12 atoms, 320 k-points, 7 steps) to 43 s (12 atoms, 320 k-points, 8 steps) on 16 vCPUs (AMD EPYC), summing to 3.3 min.", "r²SCAN single point, 8 runs (12 atoms, 320 k-points, light settings): from 8 s to 47 s (spin-polarised) on 4 vCPUs (AMD EPYC), summing to 3.2 min.", "r²SCAN single point, 24 runs (spin-polarised): from 12 s to 91 s (both of those: 12 atoms, 320 k-points, light settings) on 16 vCPUs, summing to 12 min.", "r²SCAN single point with band energies (24 atoms, 300 k-points, bands at 158 k-points, spin-polarised): 87 s on 16 vCPUs (AMD EPYC).", "r²SCAN single point with density of states (24 atoms, 72 k-points, 576-point k-mesh for the density of states, spin-polarised): 36 s on 16 vCPUs (AMD EPYC).", "r²SCAN+SOC single point with density of states (24 atoms, 72 k-points, 576-point k-mesh for the density of states): 3.0 min on 16 vCPUs (AMD EPYC).", "Together these used 6.4 vCPU-hours."]}}